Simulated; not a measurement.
{"material": "amorphous Ga₃₁Zn₃₀Sn₂₄In₁₅ oxide", "family": "amorphous oxide semiconductors", "design": {"base": "Zn", "second": "Ga", "second_percent": 31, "third": "In", "third_percent": 15, "fourth": "Sn", "fourth_percent": 24}, "nominal_atomic_percent": {"Ga": 12.55, "In": 6.07, "O": 59.51, "Sn": 9.72, "Zn": 12.15}, "method": "One cell of this glass, which learned potentials quenched from the melt and DFT then relaxed. One cell's values scatter about the glass's. Springs kept the hot anions from pairing. So fast a quench leaves more disorder than a real glass has, and the composition may really crystallise or unmix. VASP then calculated the cells in r²SCAN+rVV10 at one k-point, without spin. A cell counts as relaxed if no force is over 0.15 eV/Å. A learned potential proposes how the ions follow a strain or a field, and directions in which it slides are pinned. That can leave one cell's modulus a fifth too high. The moduli are Voigt's averages, an upper bound. Neighbours are counted within 1.32 times the cation's usual distance to its three nearest anions, and their means are over the cations. The mean bond length averages each kind of bond's median. The formation energy is from the elements' crystals and molecules, whose runs had their own cutoff and k-meshes, with no correction. The electrons' responses are plain r²SCAN's. ε∞ is from our DFT code, by perturbation theory on a 3×3×3 mesh, with the cells as VASP had relaxed them. The ions' part of κ is VASP's, with Born charges from a finite field at one k-point. The spectrum is VASP's, of independent electrons on a 3×3×3 mesh, with the empty bands raised by HSE06's shift. Tauc's line is fitted where α is 30,000 to 200,000 per cm, and no gap is given where it ends well below the cells' lowest transitions. The index is at 633 nm, from our DFT code's ε∞, with that spectrum's dispersion.", "check_against_measurements": {"summary": "Against measurements on dense films and bulk glasses of oxides and oxynitrides, this method's mean error, and its root-mean-square error in a change, were: density 1% low and 5% (45 cases); Young's modulus 18% low and 21% (29 cases); index 1% high and 3% (34 cases); dielectric constant κ 3% low and 37% (76 cases); Tauc gap 13% low and 23% (31 cases, and 1 with no value). Over amorphous materials of all sorts, they were 1% high and 2% for 50 bond lengths, and 1% high and 13% for 53 coordination numbers. No formation energy or thermal conductivity was compared. Those cases had ε∞ from VASP's finite field at one k-point, so the index and κ with our DFT code's ε∞ haven't been compared with measurements.", "properties": {"density": {"bar": "met", "least_change_taken_as_resolved": "12%"}, "Young's modulus": {"bar": "missed, with an error in a change of 21% (23% among films), against a bar of 11% and 64% for predicting no change", "least_change_taken_as_resolved": "26%"}, "refractive index": {"bar": "missed, with an error in a change of 4.1% among films, against a bar of 3.5% and 19% for predicting no change", "least_change_taken_as_resolved": "7%"}, "dielectric constant κ": {"bar": "missed, with an error in a change of 37% (45% among films), against a bar of 15% and 90% for predicting no change", "least_change_taken_as_resolved": "57%"}, "mean bond length": {"bar": "missed, with an error in a change of 2.7% among films, against a bar of 2% and 22% for predicting no change", "least_change_taken_as_resolved": "4%"}, "mean coordination number": {"bar": "missed, with an error in a change of 13% (15% among films), against a bar of 10% and 69% for predicting no change", "least_change_taken_as_resolved": "17%"}}}, "atoms_in_the_cell": {"Ga": 12, "In": 6, "O": 59, "Sn": 10, "Zn": 12}, "density_g_per_cm3": 5.92, "youngs_modulus_gpa": 123.125, "mean_coordination": 5.1, "mean_bond_length_angstrom": 2.014, "formation_energy_ev_per_atom": -1.785, "static_dielectric_constant": 12.406, "refractive_index": 2.053, "bulk_modulus_gpa": 109.508, "shear_modulus_gpa": 46.901, "electronic_dielectric_constant": 4.022, "hse06_gap_between_levels_at_gamma_ev": 2.487, "failures": [], "structure_from_the_learned_potential": {"cubic_cell_side_angstrom": 10.773, "positions_angstrom": {"Ga": [[0.547, 4.454, 4.035], [10.254, 0.956, 9.565], [5.003, 6.027, 0.775], [8.92, 0.367, 6.531], [2.72, 1.301, 8.432], [4.817, 6.383, 8.23], [4.934, 7.409, 5.182], [2.456, 1.745, 3.273], [10.655, 6.408, 7.646], [8.398, 3.656, 6.751], [3.555, 9.506, 3.767], [0.581, 2.198, 6.374]], "In": [[5.059, 3.383, 8.741], [3.839, 9.292, 8.518], [7.274, 9.23, 4.594], [6.553, 0.553, 8.327], [8.729, 2.558, 4.072], [1.954, 10.72, 0.911]], "O": [[8.033, 5.558, 0.372], [7.704, 4.304, 5.12], [2.332, 3.574, 3.628], [10.231, 3.809, 2.388], [10.293, 5.96, 4.662], [4.481, 4.813, 7.281], [6.968, 7.398, 5.579], [1.284, 5.453, 8.433], [7.291, 3.883, 8.33], [4.819, 1.482, 7.549], [5.986, 7.503, 1.075], [3.464, 7.369, 9.076], [5.291, 8.96, 4.128], [3.439, 0.507, 4.255], [4.98, 4.632, 1.987], [8.067, 1.913, 5.963], [2.487, 2.518, 6.383], [9.748, 6.995, 9.194], [0.948, 0.714, 2.845], [1.775, 5.268, 5.627], [3.034, 8.045, 4.828], [1.283, 4.617, 0.306], [7.167, 2.833, 2.743], [1.277, 7.725, 10.633], [0.128, 9.5, 1.304], [5.834, 9.528, 9.089], [0.637, 8.554, 3.66], [8.225, 8.573, 0.144], [4.535, 5.233, 9.907], [3.289, 0.066, 10.002], [2.62, 10.484, 7.396], [3.198, 1.722, 1.529], [0.854, 1.803, 8.459], [6.109, 1.988, 9.948], [3.182, 6.487, 1.105], [10.117, 6.863, 1.406], [9.115, 10.026, 4.978], [10.741, 2.795, 4.66], [6.035, 0.001, 1.267], [4.886, 3.081, 4.79], [8.972, 1.56, 0.201], [9.595, 4.137, 9.776], [6.593, 6.786, 8.686], [7.435, 5.932, 3.146], [8.424, 8.722, 2.89], [10.723, 9.939, 9.194], [10.178, 3.432, 7.12], [0.756, 1.502, 0.186], [2.865, 9.191, 2.069], [0.579, 7.869, 6.759], [4.613, 5.68, 4.497], [8.972, 5.706, 7.187], [1.601, 6.113, 3.121], [8.672, 0.989, 8.413], [4.792, 7.861, 6.99], [0.008, 0.444, 6.364], [9.018, 0.874, 2.773], [7.285, 10.057, 6.757], [3.165, 2.826, 9.396]], "Sn": [[10.04, 4.942, 0.791], [6.163, 4.341, 3.635], [10.094, 10.008, 3.218], [1.433, 7.716, 1.899], [8.162, 5.658, 9.078], [1.217, 7.127, 4.983], [10.134, 8.505, 10.444], [3.451, 4.221, 5.63], [7.91, 7.2, 1.68], [2.347, 6.054, 10.049]], "Zn": [[10.367, 1.893, 1.698], [7.45, 1.205, 1.552], [4.734, 1.067, 0.375], [0.801, 9.762, 7.333], [6.77, 8.295, 7.446], [8.392, 6.177, 4.977], [2.201, 2.879, 0.276], [8.042, 2.645, 9.732], [0.476, 3.712, 8.727], [4.23, 1.387, 5.747], [3.246, 5.128, 2.716], [6.334, 9.247, 0.182]]}}, "structure_relaxed_by_dft": {"cubic_cell_side_angstrom": 10.76, "positions_angstrom": {"Ga": [[0.554, 4.46, 4.043], [10.238, 0.955, 9.554], [5.012, 6.012, 0.777], [8.908, 0.365, 6.518], [2.731, 1.31, 8.408], [4.81, 6.386, 8.211], [4.939, 7.397, 5.168], [2.456, 1.74, 3.277], [10.641, 6.372, 7.618], [8.38, 3.667, 6.749], [3.561, 9.488, 3.746], [0.585, 2.2, 6.377]], "In": [[5.052, 3.394, 8.74], [3.839, 9.291, 8.498], [7.269, 9.227, 4.583], [6.544, 0.56, 8.323], [8.73, 2.579, 4.064], [1.948, 10.706, 0.895]], "O": [[8.007, 5.545, 0.378], [7.68, 4.305, 5.109], [2.339, 3.572, 3.629], [10.206, 3.795, 2.395], [10.275, 5.963, 4.678], [4.485, 4.809, 7.259], [6.959, 7.399, 5.573], [1.288, 5.435, 8.43], [7.265, 3.888, 8.334], [4.801, 1.482, 7.558], [5.975, 7.504, 1.084], [3.441, 7.371, 9.052], [5.298, 8.945, 4.096], [3.441, 0.498, 4.255], [4.977, 4.601, 1.974], [8.058, 1.917, 5.948], [2.493, 2.516, 6.377], [9.746, 6.972, 9.185], [0.945, 0.7, 2.847], [1.772, 5.263, 5.63], [3.037, 8.02, 4.809], [1.279, 4.619, 0.318], [7.166, 2.837, 2.726], [1.268, 7.703, 10.622], [0.119, 9.493, 1.295], [5.83, 9.523, 9.08], [0.646, 8.543, 3.652], [8.212, 8.556, 0.127], [4.539, 5.233, 9.888], [3.284, 0.075, 9.976], [2.624, 10.473, 7.364], [3.196, 1.715, 1.526], [0.855, 1.794, 8.44], [6.095, 1.989, 9.941], [3.183, 6.476, 1.106], [10.103, 6.847, 1.407], [9.13, 9.971, 4.992], [10.739, 2.793, 4.659], [6.02, 10.758, 1.282], [4.89, 3.064, 4.788], [8.953, 1.537, 0.213], [9.582, 4.121, 9.772], [6.587, 6.794, 8.682], [7.41, 5.936, 3.144], [8.418, 8.726, 2.875], [10.707, 9.921, 9.175], [10.169, 3.447, 7.122], [0.757, 1.514, 0.182], [2.863, 9.173, 2.044], [0.58, 7.856, 6.755], [4.609, 5.664, 4.481], [8.938, 5.7, 7.172], [1.587, 6.094, 3.117], [8.661, 0.992, 8.4], [4.785, 7.867, 6.977], [0.012, 0.442, 6.347], [9.002, 0.871, 2.799], [7.254, 10.063, 6.738], [3.15, 2.856, 9.377]], "Sn": [[10.024, 4.928, 0.798], [6.151, 4.331, 3.631], [10.092, 9.999, 3.219], [1.432, 7.7, 1.897], [8.147, 5.66, 9.074], [1.22, 7.123, 4.98], [10.123, 8.49, 10.427], [3.453, 4.215, 5.616], [7.903, 7.198, 1.682], [2.348, 6.048, 10.035]], "Zn": [[10.351, 1.883, 1.696], [7.437, 1.195, 1.572], [4.728, 1.067, 0.383], [0.807, 9.747, 7.315], [6.766, 8.302, 7.446], [8.376, 6.178, 4.979], [2.209, 2.888, 0.285], [8.02, 2.649, 9.746], [0.494, 3.693, 8.737], [4.229, 1.372, 5.748], [3.232, 5.105, 2.685], [6.323, 9.237, 0.185]]}}, "run_times": ["r²SCAN response to a field in our DFT code, 4 runs (96 to 101 atoms): 25 to 37 s each on one H100."]}